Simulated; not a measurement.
{"formula": "YScMg6", "space_group": "P4/mmm", "property": "plasma frequency and Fermi velocity", "method": {"name": "r²SCAN", "program": "The DFT code and BoltzTraP2 26.3.1", "known_error": "In our tests on 28 metals, its plasma frequencies missed the measured ones by 13% in the median and were mostly too high, most of all in the magnets Fe and FeSn, at 1.7 and 2.6 times the measured."}, "notes": ["BoltzTraP2 interpolated the bands from 700 irreducible k-points. The sums over the Fermi surface are at 300 K, without spin–orbit coupling. The plasma frequency is Drude's, unscreened. All electrons are taken to have one mean free path λ, which isn't calculated. Correlations that make electrons heavier are left out."], "structure": {"cell": {"a": 5.086, "c": 7.259}, "sites": [["Y", "1a", 0, 0, 0], ["Sc", "1d", 0.5, 0.5, 0.5], ["Mg", "1b", 0, 0, 0.5], ["Mg", "1c", 0.5, 0.5, 0], ["Mg", "4i", 0, 0.5, 0.2608]], "relaxed_in": "r²SCAN", "starting_structure": "a calculated one from the Open Quantum Materials Database"}, "values": {"plasma_frequency_eV": 4.26, "rms_fermi_velocity_1e5_m_per_s": 5.74, "resistivity_times_mean_free_path_1e-16_ohm_m2": 16.1, "lowest_plasma_frequency_eV": 4.21, "highest_plasma_frequency_eV": 4.38, "resistivity_times_mean_free_path_along_best_axis_1e-16_ohm_m2": 15.7, "resistivity_times_mean_free_path_along_worst_axis_1e-16_ohm_m2": 16.4}, "ground_state": {"method": "r²SCAN", "program": "dft", "energy_above_hull_meV_per_atom": 5, "magnetic_order": "none"}, "notes_on_the_results": {"notes": ["The plasma frequency is 4.21 eV in the ab plane and 4.38 along c, with a root mean square of 4.26. On their own k-mesh, these sums have 0.50 states per eV and atom at the Fermi level.", "The resistivity times λ is 16.4 × 10⁻¹⁶ Ω m² in the ab plane and 15.7 along c, with a harmonic mean of 16.1."]}, "run_times": {"this_property": ["r²SCAN single point with band energies, 2 runs (8 atoms, 256 k-points): 11 s (bands at 120 k-points) and 12 s (bands at 50 k-points) on 4 vCPUs (AMD EPYC).", "r²SCAN single point with band energies, 5 runs (8 atoms, 256 k-points): from 8 s (bands at 275 k-points) to 11 s (bands at 700 k-points) on 16 vCPUs (AMD EPYC), summing to 47 s.", "BoltzTraP2, band interpolation and Boltzmann transport, 4 runs (8 atoms): from 4 s (4 bands, 50 irreducible k-points) to 8 s (5 bands, 700 irreducible k-points) on 4 vCPUs (Intel Xeon), summing to 22 s.", "Together these used 16 vCPU-minutes."]}}